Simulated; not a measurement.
{"formula": "Hf3Ti3CoAs2", "space_group": "P-62m", "property": "electric field gradients and quadrupole couplings", "method": {"name": "r²SCAN", "program": "dft", "known_error": "In our tests on 74 crystals, 83 quadrupole couplings of various elements lay typically 10% from the measured ones, and within 25% four times in five, though small ones can be far off."}, "notes": ["The gradients are for atoms at rest. Vzz is the tensor's principal value of largest size. A coupling is the size of eQVzz/h, for the isotope's tabulated quadrupole moment Q (Stone, IAEA, INDC(NDS)-0833, 2021).", "Spin–orbit coupling is left out, which can move the gradients at and beside Hf. In our tests it moved some heavy elements' by next to nothing, and Bi's in Bi₂Se₃ by over half.", "The remaining notes are on the crystal's structure and ground state.", "r²SCAN puts the magnetic metals Cr, Fe and Co too low in energy beside many of their compounds, so one that has been made can seem unstable, most of all where that element is among its competing phases."], "caution": "Some of these results are doubtful; see the notes after them.", "structure": {"cell": {"a": 7.123, "c": 3.471}, "sites": [["Hf", "3f", 0.4067, 0, 0], ["Ti", "3g", 0.7589, 0, 0.5], ["Co", "1a", 0, 0, 0], ["As", "2d", "1/3", "2/3", 0.5]], "relaxed_in": "r²SCAN", "starting_structure": "a calculated one from the Open Quantum Materials Database"}, "values": {"sites": {"Hf": {"Vzz_1e21_V_per_m2": -14.3, "asymmetry": 0.82, "isotope": "177Hf", "quadrupole_coupling_size_MHz": 1165, "highest_NQR_line_MHz": 232}, "Ti": {"Vzz_1e21_V_per_m2": -2.01, "asymmetry": 0.6, "isotope": "49Ti", "quadrupole_coupling_size_MHz": 12.0, "highest_NQR_line_MHz": 2.48}, "Co": {"Vzz_1e21_V_per_m2": 7.65, "asymmetry": 0.0, "isotope": "59Co", "quadrupole_coupling_size_MHz": 77.7, "highest_NQR_line_MHz": 16.6}, "As": {"Vzz_1e21_V_per_m2": -3.5, "asymmetry": 0.0, "Vzz_axis": "along c", "isotope": "75As", "quadrupole_coupling_size_MHz": 26.3, "highest_NQR_line_MHz": 13.1}}}, "ground_state": {"method": "r²SCAN", "program": "dft", "energy_above_hull_meV_per_atom": 13, "magnetic_order": "none"}, "notes_on_the_results": {"notes": ["By Löwdin's projections, As's p orbital along the axis of Vzz holds 1.30 electrons, and the two across it 1.29 each on average. These counts move charge from anions to cations, so they compare only between sites with like neighbours, and to about 0.03 electron. In our tests an imbalance of under 0.2 electron followed the gradient poorly.", "At Hf, Ti and Co, a coarser mesh of k-points may change the gradient by up to a quarter, or by 0.04 × 10²¹ V/m² where it is small.", "Where the asymmetry is near 1, Vzz's sign and axis say little."]}, "run_times": {"this_property": ["r²SCAN single point with electric field gradients (9 atoms, 3,456 k-points): 23 s on 16 vCPUs (AMD EPYC).", "r²SCAN single point with electric field gradients (9 atoms, 1,458 k-points): 69 s on 4 vCPUs (AMD EPYC).", "r²SCAN single point (9 atoms, 686 k-points): 37 s on 4 vCPUs (AMD EPYC).", "Together these used 13 vCPU-minutes."]}}